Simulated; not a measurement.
{"property": "how strain changes a hop's barrier", "host": "zinc-blende AlAs", "formula": "AlAs", "defect": "an interstitial O", "symbol": "O_i", "method": "Plane-wave PAW DFT, in a supercell of 256 sites with one k-point away from Γ, Gaussian smearing of 0.01 eV and no symmetry, at 0 K and without vibrations, dispersion or spin–orbit coupling. The starts are the lowest form and the highest saddle of the lowest path for long-range travel that a search with elastic bands had found in r²SCAN, without strain and with an older build. r²SCAN relaxed the atoms to 0.005 eV/Å without strain, and to 0.01 at each strain of the series. The saddle, to twice those forces, came from a minimum-mode search that tested its curvature and order once but not its ends, and was mostly followed by relaxations across that mode and our own Newton steps along it. HSE06, PBEsol and DD-r²SCAN each moved the atoms again, without strain. Each method has its own lattice and elastic constants, and its cutoff's middle is 570 eV in r²SCAN, 510 eV in HSE06, 510 eV in PBEsol and 570 eV in DD-r²SCAN. DD-r²SCAN is a dielectric-dependent global hybrid on r²SCAN, whose 12.1% of exact exchange is the inverse of r²SCAN's optical permittivity. Each relaxed cell was searched for lower electronic states. A strained one starts from the unstrained structure and magnetic order, so another form may come lower under strain. Dipoles come from the stress less the perfect supercell's, averaged over the defect's own symmetry.", "known_error": "This kind missed its check against measurements. The main methods missed five measured migration volumes, all small, by 93% of their mean size on average. Only one was in a host with a gap, germanium, where r²SCAN has the right sign but over twice the size. No saddle's anisotropy was checked. A migration volume can depend on the supercell's size, mostly in oxides and Ge. In r²SCAN a larger supercell changed 13 of 77 migration volumes by over 10% and 0.5 Å³, with a median of 19% among those. Ten of them were among the 32 in oxides, and two among the five in Ge.", "definitions": "Strain and stress are positive in tension. The conventional cell's a lies along x and its b in the plane of x and y, and tensors are listed as xx, yy, zz, yz, xz and xy. The elastic dipole is minus the formation energy's slope in the strain, with the atoms' chemical potentials fixed. The relaxation volume is that energy's slope in the pressure, where 1 Å³ is 6.24 meV/GPa. It's the crystal's change of volume at a fixed number of sites. An atom's listed neighbours are only its nearest, and may leave out bonds that are over about a tenth longer. The barrier is the saddle's energy over the lowest form's, which needn't lie beside it, and leaves out the defect's formation. The migration dipole is the saddle's less the mean over the lowest form's orientations, and a positive migration volume means that pressure raises the barrier. Under biaxial strain the crystal is a film on the named plane with a free face, and under uniaxial stress a bar along the named direction with free sides, both by linear elasticity. Slopes are for the printed orientation under each equivalent plane or direction. The series takes at each sign the one that lowers the energy most, as if the defect could turn, and does so for the form and the saddle separately, so it gives the easiest copy of this hop, which needn't be enough for long-range travel. The barrier's slopes hold only while a strain splits the lowest form's orientations by less than kT.", "notes": ["Another form lay within 0.15 eV of the lowest, and could fall below it under strain.", "This charge needn't be the stable one at a given Fermi level.", "HSE06 has no value for the saddle, since an atom moved 0.92 Å from r²SCAN's structure.", "DD-r²SCAN has no value for the saddle, since an atom moved 0.90 Å from r²SCAN's structure.", "The series has no value for the saddle at a volume change of +1.5%, a biaxial strain of +1%, a biaxial strain of +2% and a uniaxial strain of +1%, since the search left this saddle.", "The series has no value for the saddle at a biaxial strain of -2%, a biaxial strain of -1% and a uniaxial strain of -1%, since its run didn't finish."], "host_crystal": {"space_group": "F-43m", "a_b_c_Å": {"r²SCAN": [5.679, 5.679, 5.679], "HSE06": [5.682, 5.682, 5.682], "PBEsol": [5.674, 5.674, 5.674], "DD-r²SCAN": [5.667, 5.667, 5.667]}, "volume_per_atom_Å3": {"r²SCAN": 22.89, "HSE06": 22.94, "PBEsol": 22.83, "DD-r²SCAN": 22.76}, "bulk_modulus_GPa": {"r²SCAN": 76, "HSE06": 76, "PBEsol": 72, "DD-r²SCAN": 78}, "elastic_constants_in_r²SCAN_GPa": {"C11": 116, "C12": 55, "C44": 58}, "band_gap_eV": {"r²SCAN": 1.81, "HSE06": 2.09, "PBEsol": 1.34, "DD-r²SCAN": 2.34}, "gap_under_pressure_meV_per_GPa": {"r²SCAN": -19.6, "HSE06": -20.7, "PBEsol": -23.3, "DD-r²SCAN": -18.4}}, "lowest_form": {"charge": 0, "net_spin_μB": 0, "structure_in_r²SCAN": {"point_group_within_0.04_Å": "m", "in_words": "One O lies between the sites, with 1 Al at 1.69 Å and 1 As at 1.76 Å. The host's other largest moves are As by 0.54 Å and Al by 0.33 Å.", "nearest_atoms_Å": ["O 0.00 0.00 0.00", "Al -0.76 0.76 -1.30", "As 1.18 -1.18 0.57"]}, "Bader_charges_and_volumes_in_r²SCAN": "O -1.46 e and 17.0 Å³; the perfect host's Al +2.11 e and 7.2 Å³; the perfect host's As -2.11 e and 38.6 Å³", "elastic_dipole_eV": {"r²SCAN": [5.9, 5.9, 6.3, -3.5, 3.5, -3.7], "HSE06": [6.1, 6.1, 6.5, -3.5, 3.5, -3.6], "PBEsol": [5.2, 5.2, 5.8, -3.0, 3.0, -3.0], "DD-r²SCAN": [6.2, 6.2, 6.5, -3.6, 3.6, -3.8]}, "relaxation_volume_Å3": {"r²SCAN": 12.9, "HSE06": 13.2, "PBEsol": 12.0, "DD-r²SCAN": 12.9}}, "saddle": {"charge": 0, "net_spin_μB": 0, "structure_in_r²SCAN": {"point_group_within_0.04_Å": "1", "in_words": "One O lies between the sites, with 2 Al at 1.77 to 1.80 Å. The host's other largest moves are As by 0.68 Å, Al by 0.51 Å, Al by 0.47 Å and Al by 0.42 Å.", "nearest_atoms_Å": ["O 0.00 0.00 0.00", "Al -1.02 -0.29 -1.41", "Al 1.42 -0.49 1.00", "Al -0.93 1.76 1.08", "As 0.71 -2.65 0.15"]}, "Bader_charges_and_volumes_in_r²SCAN": "O -1.69 e and 15.6 Å³", "elastic_dipole_eV": {"r²SCAN": [2.6, 3.5, 2.5, -2.0, -2.2, -0.8], "PBEsol": [1.2, 1.1, 1.7, -0.7, -1.6, 0.8]}, "relaxation_volume_Å3": {"r²SCAN": 6.0, "PBEsol": 3.0}}, "hop": {"largest_moves_between_its_ends": "O by (-0.8, -1.9, -0.2) Å", "barrier_eV": {"r²SCAN": 1.37, "PBEsol": 1.02}, "migration_dipole_eV": {"r²SCAN": [-3.5, -2.6, -3.6, -2.0, -2.2, -0.8], "PBEsol": [-4.2, -4.3, -3.7, -0.7, -1.6, 0.8]}, "migration_volume_Å3": {"r²SCAN": -6.8, "PBEsol": -9.1}, "slopes_of_the_barrier": {"meV_per_%_of_biaxial_strain": {"(0 0 1)": {"r²SCAN": 27, "PBEsol": 48}, "(0 1 0)": {"r²SCAN": 46, "PBEsol": 35}, "(1 0 0)": {"r²SCAN": 29, "PBEsol": 38}}, "meV_per_%_of_strain_under_uniaxial_stress": {"[1 1 0]": {"r²SCAN": 22, "PBEsol": 16}, "[1 -1 0]": {"r²SCAN": 4, "PBEsol": 31}, "[1 0 -1]": {"r²SCAN": 0, "PBEsol": 0}, "[0 1 1]": {"r²SCAN": 35, "PBEsol": 26}, "[0 1 -1]": {"r²SCAN": -6, "PBEsol": 12}, "[1 0 1]": {"r²SCAN": 45, "PBEsol": 34}}}, "classical_rates_with_an_assumed_prefactor_of_1e13_per_s": {"at_400_°C": {"log10_of_hops_per_s": {"r²SCAN": 2.7, "PBEsol": 5.4}, "factor_at_1_GPa_of_pressure": {"r²SCAN": 2.1, "PBEsol": 2.6}, "range_of_the_methods_in_decades": 2.7}}}, "agreement_of_the_methods": "Each of the defect's volumes and slopes has 2 to 4 methods. Of the 11 that aren't close to zero, they differ on the sign of 1 (the uniaxial slope for the barrier on [0 1 -1]), and their range is a median 26% of the largest size.", "series_in_r²SCAN": {"hydrostatic_pressure": {"volume_change_%": [-1.5, 0.0, 1.5], "pressure_GPa": [1.17, 0.0, -1.1], "lowest_form": {"change_in_formation_energy_meV": [92, 0, -90], "mean_distance_from_O_to_its_1_nearest_Al_Å": [1.692, 1.691, 1.691]}, "saddle": {"change_in_formation_energy_meV": [38, 0, null], "mean_distance_from_O_to_its_2_nearest_Al_Å": [1.799, 1.785, null]}, "barrier_eV": [1.317, 1.37, null]}, "biaxial_strain_on_(0 0 1)_unless_another_is_named": {"strain_%": [-2.0, -1.0, 0.0, 1.0, 2.0], "stress_GPa": [-2.55, -1.23, 0.0, 1.15, 2.24], "volume_change_per_unit_strain": 1.05, "lowest_form": {"plane": ["(0 0 1)", "(0 0 1)", null, "(0 1 0)", "(0 1 0)"], "change_in_formation_energy_meV": [116, 58, 0, -67, -136], "mean_distance_from_O_to_its_1_nearest_Al_Å": [1.695, 1.693, 1.691, 1.692, 1.693]}, "saddle": {"change_in_formation_energy_meV": [null, null, 0, null, null], "mean_distance_from_O_to_its_2_nearest_Al_Å": [null, null, 1.785, null, null]}, "barrier_eV": [null, null, 1.37, null, null]}, "uniaxial_stress_along_[1 1 0]_unless_another_is_named": {"strain_%": [-1.0, 0.0, 1.0], "stress_GPa": [-1.2, 0.0, 1.15], "volume_change_per_unit_strain": 0.52, "lowest_form": {"direction": ["[1 1 0]", null, "[0 1 -1]"], "change_in_formation_energy_meV": [-9, 0, -68], "mean_distance_from_O_to_its_1_nearest_Al_Å": [1.691, 1.691, 1.691]}, "saddle": {"change_in_formation_energy_meV": [null, 0, null], "mean_distance_from_O_to_its_2_nearest_Al_Å": [null, 1.785, null]}, "barrier_eV": [null, 1.37, null]}}, "run_times": ["r²SCAN relaxation and search for lower states of the perfect supercell, in the DFT code (256 atoms): 209 s on 32 vCPUs (AMD EPYC).", "r²SCAN relaxation and search for lower states, in the DFT code (257 atoms): 433 s on 32 vCPUs (AMD EPYC).", "r²SCAN relaxations and searches for lower states under strain of the perfect supercell, in the DFT code, 6 runs (256 atoms): 354 to 927 s each on 32 vCPUs (AMD EPYC).", "r²SCAN relaxations and searches for lower states under strain, in the DFT code (257 atoms): 3,566 s on 32 vCPUs (AMD EPYC).", "r²SCAN saddle search and search for lower states, in the DFT code (257 atoms): 2,719 s on 32 vCPUs (Intel Xeon).", "r²SCAN saddle searches and searches for lower states under strain, in the DFT code (257 atoms): 10,742 s on 32 vCPUs (AMD EPYC).", "HSE06 relaxation and search for lower states of the perfect supercell, in the DFT code (256 atoms): 82 s on one H200.", "HSE06 relaxation and search for lower states, in the DFT code (257 atoms): 93 s on one H200.", "HSE06 saddle search and search for lower states, in the DFT code (257 atoms): 455 s on one H200.", "PBEsol relaxation and search for lower states of the perfect supercell, in the DFT code (256 atoms): 132 s on 32 vCPUs (AMD EPYC).", "PBEsol relaxation and search for lower states, in the DFT code (257 atoms): 243 s on 32 vCPUs (AMD EPYC).", "PBEsol saddle search and search for lower states, in the DFT code (257 atoms): 424 s on 32 vCPUs (AMD EPYC).", "DD-r²SCAN relaxation and search for lower states of the perfect supercell, in the DFT code (256 atoms): 118 s on one H200.", "DD-r²SCAN relaxation and search for lower states, in the DFT code (257 atoms): 122 s on one H200.", "DD-r²SCAN saddle search and search for lower states, in the DFT code (257 atoms): 717 s on one H100."]}